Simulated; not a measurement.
{"formula": "Sc3TiRu4", "space_group": "R-3m", "property": "plasma frequency and Fermi velocity", "method": {"name": "r²SCAN", "program": "The DFT code and BoltzTraP2 26.3.1", "known_error": "In our tests on 28 metals, its plasma frequencies missed the measured ones by 13% in the median and were mostly too high, most of all in the magnets Fe and FeSn, at 1.7 and 2.6 times the measured."}, "notes": ["BoltzTraP2 interpolated the bands from 1248 irreducible k-points. The sums over the Fermi surface are at 300 K, without spin–orbit coupling. The plasma frequency is Drude's, unscreened. All electrons are taken to have one mean free path λ, which isn't calculated. Correlations that make electrons heavier are left out."], "structure": {"cell": {"a": 4.465, "c": 21.895}, "sites": [["Sc", "3a", 0, 0, 0], ["Sc", "6c", 0, 0, 0.2495], ["Ti", "3b", 0, 0, 0.5], ["Ru", "6c", 0, 0, 0.1279], ["Ru", "6c", 0, 0, 0.3785]], "relaxed_in": "r²SCAN", "starting_structure": "a calculated one from the Alexandria database"}, "values": {"plasma_frequency_eV": 6.31, "rms_fermi_velocity_1e5_m_per_s": 6.16, "resistivity_times_mean_free_path_1e-16_ohm_m2": 8.28, "lowest_plasma_frequency_eV": 6.28, "highest_plasma_frequency_eV": 6.35, "resistivity_times_mean_free_path_along_best_axis_1e-16_ohm_m2": 8.21, "resistivity_times_mean_free_path_along_worst_axis_1e-16_ohm_m2": 8.31}, "ground_state": {"method": "r²SCAN", "program": "dft", "energy_above_hull_meV_per_atom": 9, "magnetic_order": "none"}, "notes_on_the_results": {"notes": ["The plasma frequency is 6.28 eV in the ab plane and 6.35 along c, with a root mean square of 6.31. On their own k-mesh, these sums have 0.63 states per eV and atom at the Fermi level.", "The resistivity times λ is 8.31 × 10⁻¹⁶ Ω m² in the ab plane and 8.21 along c, with a harmonic mean of 8.28."]}, "run_times": {"this_property": ["r²SCAN single point with band energies, 2 runs (8 atoms, 392 k-points): 21 s (bands at 88 k-points) and 27 s (bands at 169 k-points) on 4 vCPUs (Intel Xeon).", "r²SCAN single point with band energies, 5 runs (8 atoms, 392 k-points): from 10 s (bands at 512 k-points) to 23 s (bands at 320 k-points) on 16 vCPUs, summing to 71 s.", "BoltzTraP2, band interpolation and Boltzmann transport, 4 runs (8 atoms, 6 bands): from 9 s (169 irreducible k-points) to 19 s (1,248 irreducible k-points) on 4 vCPUs (AMD EPYC), summing to 51 s.", "Together these used 26 vCPU-minutes."]}}